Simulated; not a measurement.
{"formula": "K2TlYCl6", "space_group": "P2_1/c", "property": "relaxed structure and formation energy", "method": {"name": "r²SCAN+rVV10", "program": "our DFT code"}, "notes": ["A learned potential took the relaxation's first steps, and DFT finished it. No distortion of lower symmetry was looked for, except any that an order of spins or orbitals brings, so the crystal may be unstable against one.", "The values with spin–orbit coupling rest on a further run, with no atom moved. All the others leave it out. In our tests on six compounds, our DFT code and VASP differed by 0.01 eV per atom on average in the coupling's effect on the formation energy.", "The hull is built from a list of measured and predicted phases of these elements, in the same method. Most of those were relaxed by a learned potential and then loosely by DFT, which in a few left the potential's cell as it was.", "In our tests the cohesive energies of 22 transition metals missed by 0.4 eV per atom on average, and a compound carries its elements' errors in proportion.", "Without spin–orbit coupling, which lowers free atoms of Tl, Pb, Bi and Po, the cohesive energy is too high.", "A label such as Cl1 counts that element's sites, in the structure's order.", "The formation energy is relative to bcc K, hcp Tl, hcp Y (ferromagnetic in r²SCAN+rVV10, unlike the real metal; the moments lower that metal by about 40 meV per Y atom) and Cl₂ molecules.", "Our list of phases has no other structure of this formula, so none was compared.", "The gap of a halide in r²SCAN+rVV10 is typically 25 to 35% too narrow, by our tests.", "With spin–orbit coupling a gap in r²SCAN+rVV10 is usually too narrow, so it needn't be nearer the real one than the gap without."], "values": {"formation_energy_eV_per_atom": -2.266, "energy_above_hull_meV_per_atom": 34, "cohesive_energy_eV_per_atom": 3.91, "band_gap_eV": 4.59, "gap_is_direct": true, "least_direct_gap_eV": 4.59, "density_g_per_cm3": 3.2, "volume_Å3_per_atom": 30.32, "magnetic_order": "none", "formation_energy_with_spin_orbit_eV_per_atom": -2.248, "band_gap_with_spin_orbit_eV": 4.26, "least_direct_gap_with_spin_orbit_eV": 4.26, "dimensions_of_bonding": 3, "is_polar": false, "nearest_neighbours_Å": {"Y–Cl": 2.63, "K–Cl": 3.08, "Tl–Cl": 3.1}, "neighbours": {"K": "7 Cl at 3.08 to 3.49 Å [1 more Cl at 4.06 Å]", "Tl": "6 Cl (2 at 3.10, 2 at 3.13 and 2 at 3.18 Å) [TlCl₆ octahedron, angles 80 to 100°]", "Y": "6 Cl (4 at 2.63 and 2 at 2.65 Å) [YCl₆ octahedron]", "Cl1": "1 Y at 2.63 Å, 1 Tl at 3.10 Å and 3 K (1 at 3.11, 1 at 3.38 and 1 at 3.49 Å)", "Cl2": "1 Y at 2.65 Å, 2 K at 3.16 and 3.27 Å and 1 Tl at 3.18 Å", "Cl3": "1 Y at 2.63 Å, 2 K at 3.08 and 3.10 Å and 1 Tl at 3.13 Å"}, "lowest_mixture_of_other_formulas": [{"formula": "K2YCl5", "space_group": "Pnma", "share_of_atoms": 0.8, "formation_energy_eV_per_atom": -2.572, "structure_is_from": "the Materials Project"}, {"formula": "TlCl", "space_group": "Pm-3m", "share_of_atoms": 0.2, "formation_energy_eV_per_atom": -1.214, "structure_is_from": "the Materials Project"}], "energy_above_that_mixture_meV_per_atom": 34}, "structure": {"cell": {"a": 7.26, "b": 8.028, "c": 12.27, "beta": 122.02}, "sites": [["K", "4e", 0.2032, 0.0881, 0.7416], ["Tl", "2a", 0, 0, 0], ["Y", "2d", 0.5, 0, 0.5], ["Cl", "4e", 0.148, 0.1653, 0.4455], ["Cl", "4e", 0.2664, 0.723, 0.4166], ["Cl", "4e", 0.4182, 0.0682, 0.2686]], "relaxed_in": "r²SCAN+rVV10", "before_relaxation": {"source": "a calculated one from the Alexandria database", "space_group": "P2_1/c", "cell": {"a": 7.528, "b": 8.047, "c": 13.154, "beta": 124.09}, "sites": [["K", "4e", 0.2157, 0.0774, 0.7453], ["Tl", "2a", 0, 0, 0], ["Y", "2d", 0.5, 0, 0.5], ["Cl", "4e", 0.1545, 0.1732, 0.4397], ["Cl", "4e", 0.2619, 0.7242, 0.4218], ["Cl", "4e", 0.4102, 0.0583, 0.2765]]}}, "notes_on_the_results": {"notes": ["Through its 6 Cl, Tl shares corners with 6 Y. Through its 6 Cl, Y shares corners with 6 Tl. That count leaves out K.", "No moments survive from a start with parallel spins.", "The band gap is direct, at the zone-boundary point k = (0.5, 0, 0). The valence bands are as high at a point near k = (0.42, 0, −0.08), to within 0.01 eV. Here k is in the reciprocal axes of the conventional cell."], "on_the_method": {"known_error": "On compounds with a large volume per atom in our tests, it missed measured formation enthalpies by 0.06 eV per atom and volumes by 1.7% on average. Its competing phases and elements may have used any of our builds. Put on one zero, their energies agreed within 0.13 meV per atom in nine of ten, but about one magnetic run in fifty ended in another state."}}, "run_times": {"relaxation_and_ground_state": ["The learned potential PET-MAD, first guess at the structure, which DFT may not use (20 atoms): 24 s on 4 vCPUs (Intel Xeon).", "Our DFT code, r²SCAN+rVV10 single point (20 atoms, 18 k-points, spin-polarised): 14 s on 16 vCPUs (Intel Xeon).", "Our DFT code, r²SCAN+rVV10 single point (20 atoms, 12 k-points): 17 s on 4 vCPUs (Intel Xeon).", "Our DFT code, r²SCAN+rVV10 relaxation, 2 runs (20 atoms): 18 s (72 k-points, 2 steps) and 21 s (18 k-points, 6 steps) on 16 vCPUs (Intel Xeon).", "Our DFT code, r²SCAN+rVV10 single point with band energies, 3 runs (20 atoms, 24 k-points): from 11 s (bands at 10 k-points) to 21 s (bands at 55 k-points) on 16 vCPUs (Intel Xeon), summing to 47 s.", "Our DFT code, r²SCAN+rVV10+SOC single point with band energies, 2 runs (20 atoms, 12 k-points): 30 s (with a search for the band edges over many further k-points) and 35 s (bands at 13 k-points) on 16 vCPUs (Intel Xeon).", "Together these used 47 vCPU-minutes."]}}